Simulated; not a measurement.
{"formula": "RbPbBr3", "space_group": "Cmcm", "property": "orbital make-up of the electronic states", "method": {"name": "r²SCAN+rVV10, with Löwdin's projections of the states", "program": "our DFT code", "known_error": "In our tests on 61 crystals, our DFT code and VASP agreed within 0.05 eV on a centre and 1 point on a share nine times in ten, but another choice of orbitals often changes a share by 10 to 60% of itself, and typically moves a centre by 0.1 eV, or by 0.3 for an early metal's d and 0.7 for a metal's p."}, "notes": ["Our DFT code projects the states on free atoms' orbitals, made orthogonal by Löwdin's method, and our own script averages over energy, so counts and shares are approximate.", "A shell's centre is the mean energy of the middle 80% of its filled states, over all its element's atoms, and its marks are the means around their 10% and 90% points. Its count includes its share of the bonds, so a formally empty shell has one too.", "Energies are from the valence-band top, and states are counted down to −17 eV. A shell may have gaps between its marks, so its centre is a mean and needn't be a level. Weight in a distant band can pull a mark far out, and the centre too.", "The shares of the highest filled and the lowest empty state are means over any states that are degenerate with them. Those within 0.3 eV can differ, since a flatter band nearby can outweigh that state.", "The rest of the states lies in shells that aren't named, such as most elements' outer s, or in no orbital, as between the atoms. Most metals' empty p shells aren't projected on, so their neighbours' counts and shares take in part of that weight.", "These states are calculated without spin–orbit coupling, which would split Br 4p, Pb 6p and Rb 4p.", "The remaining notes are on the crystal's structure and ground state.", "Without spin–orbit coupling, the gap in r²SCAN+rVV10 of a halide of Tl or Pb is typically about 10% too narrow.", "With spin–orbit coupling a gap in r²SCAN+rVV10 is usually too narrow, so it needn't be nearer the real one than the gap without."], "structure": {"cell": {"a": 4.418, "b": 14.231, "c": 11.259}, "sites": [["Rb", "4c", 0, 0.25, 0.25], ["Pb", "4a", 0, 0, 0], ["Br", "4c", 0, 0.9318, 0.25], ["Br", "8f", 0, 0.3583, 0.5514]], "relaxed_in": "r²SCAN+rVV10", "starting_structure": "a calculated one from the Materials Project"}, "values": {"filled_shells": {"Rb 4p": {"electrons_per_atom": 6.0, "centre_eV": -9.73, "lower_mark_eV": -9.8, "upper_mark_eV": -9.7}, "Pb 6s": {"electrons_per_atom": 2.0, "centre_eV": -6.5, "lower_mark_eV": -7.9, "upper_mark_eV": -0.6}, "Pb 6p": {"electrons_per_atom": 1.4, "centre_eV": null, "lower_mark_eV": null, "upper_mark_eV": -2.0}, "Br 4p": {"electrons_per_atom": 5.5, "centre_eV": -1.69, "lower_mark_eV": -2.9, "upper_mark_eV": -0.8}}, "shares_within_0.3_eV_of_the_valence_band_top_percent": {"Br 4p": 78, "Pb 6s": 20, "Pb 6p": 1, "the rest": 1}, "shares_within_0.3_eV_of_the_conduction_band_bottom_percent": {"Pb 6p": 76, "Br 4p": 9, "the rest": 16}, "shares_of_the_highest_filled_state_percent": {"Br 4p": 78, "Pb 6s": 21}, "shares_of_the_lowest_empty_state_percent": {"Pb 6p": 84, "Br 4p": 5, "the rest": 11}}, "ground_state": {"method": "r²SCAN+rVV10", "program": "our DFT code", "energy_above_hull_meV_per_atom": 8, "magnetic_order": "none"}, "notes_on_the_results": {"notes": ["Part of Pb 6p lies far down, among the s bands, which pull its lower mark down to −14.0 eV, and can pull its centre too, which comes out at −3.85 eV, so neither is given as a value.", "The highest energy at which Rb 4p holds most of the states is −9.66 eV, and the next band begins 2.05 eV above that."]}, "run_times": {"this_property": ["Our DFT code, r²SCAN+rVV10 single point with density of states (10 atoms, 108 k-points, 845-point k-mesh for the density of states): 14 s on 16 vCPUs (AMD EPYC)."]}}